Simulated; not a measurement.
{"formula": "CaMg2SnCl8", "space_group": "P2/m", "property": "effective masses", "method": {"name": "r²SCAN+rVV10 without spin–orbit coupling or phonons, as the bare bands' conductivity masses, averaged over each edge's carriers at 300 K", "program": "The DFT code and BoltzTraP2 26.3.1", "known_error": "In our tests against HSE06 with spin–orbit coupling, r²SCAN's mean masses were 8% off for the electrons of 12 semiconductors and 13% off for the holes of nine, which were mostly too light."}, "notes": ["A carrier's mass is the harmonic mean over directions.", "The distance to the next band is the least at one k-point, among the states within 0.1 eV of the edge.", "Spin–orbit coupling on its heavy atoms can change the masses markedly.", "Coordinates of k are in the reciprocal axes of the conventional cell.", "The remaining notes are on the crystal's structure and ground state.", "The gap of a halide in r²SCAN+rVV10 is typically 25 to 35% too narrow, by our tests."], "values": {"electron_mass_mₑ": 2.1, "electron_masses_by_direction_mₑ": {"at 11° from c": 1.2, "at 11° from the normal to the bc plane": 1.8, "along b": 30}, "electron_density_of_states_mass_mₑ": 4.8, "effective_density_of_conduction_states_at_300_K_per_cm3": 2.6e+20, "conduction_bottom_at": "zone-boundary point k = (0.5, 0, −0.5)", "distance_to_the_next_conduction_band_eV": 0.12, "hole_mass_mₑ": 1.2, "hole_masses_by_direction_mₑ": {"at 2° from [10−1]": 0.54, "along b": 1.6, "at 5° from [101]": 12}, "hole_density_of_states_mass_mₑ": 2.3, "effective_density_of_valence_states_at_300_K_per_cm3": 8.9e+19, "valence_top_at": "zone-boundary point k = (0.5, 0.5, 0)", "distance_to_the_next_valence_band_eV": 1.46}, "structure": {"cell": {"a": 6.029, "b": 7.796, "c": 6.343, "beta": 90.34}, "sites": [["Ca", "1a", 0, 0, 0], ["Mg", "2l", 0.5, 0.2468, 0.5], ["Sn", "1b", 0, 0.5, 0], ["Cl", "2m", 0.2741, 0, 0.6515], ["Cl", "2n", 0.2786, 0.5, 0.6413], ["Cl", "4o", 0.2624, 0.2411, 0.1768]], "relaxed_in": "r²SCAN+rVV10", "starting_structure": "a calculated one from the Alexandria database"}, "ground_state": {"method": "r²SCAN+rVV10", "program": "dft", "energy_above_hull_meV_per_atom": 55, "magnetic_order": "none"}, "run_times": {"this_property": ["r²SCAN+rVV10 single point with band energies, 6 runs (12 atoms, 36 k-points): from 8 s (bands at 127 k-points) to 22 s (bands at 267 k-points) on 16 vCPUs (Intel Xeon), summing to 78 s.", "r²SCAN+rVV10 single point with band energies (12 atoms, 36 k-points, bands at 1 k-point): 9 s on 4 vCPUs (Intel Xeon).", "BoltzTraP2, band interpolation and Boltzmann transport (12 atoms, 4 bands, 705 irreducible k-points): 22 s on 4 vCPUs (AMD EPYC).", "Together these used 23 vCPU-minutes."]}}